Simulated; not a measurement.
{"formula": "Ba3MgNp2O9", "space_group": "C2", "property": "relaxed structure and formation energy", "method": {"name": "r²SCAN+U (U = 1 eV on Np)", "program": "dft", "known_error": "On 18 oxides and halides of Np and Pu in our tests, each left out of the fit of its elements' energies, it missed measured formation enthalpies by 0.04 eV per atom on average, but, partly against estimated enthalpies, it put some halides 0.05 to 0.27 too low."}, "notes": ["A learned potential took the relaxation's first steps, and DFT finished it. No distortion of lower symmetry was looked for, except any that an order of spins or orbitals brings, so the crystal may be unstable against one.", "The values with spin–orbit coupling rest on a further run, with no atom moved and the spins started along c. All the others leave it out.", "The hull is built from a list of measured and predicted phases of these elements, in the same method. Most of those were relaxed by a learned potential and then loosely by DFT, which in a few left the potential's cell as it was.", "The energies of the metals with a U, and of O₂, F₂ and Cl₂, each have a shift that is fitted to measured formation enthalpies.", "A label such as Ba1 counts that element's sites, in the structure's order.", "The formation energy is relative to bcc Ba, hcp Mg, Np's fitted energy and O₂'s fitted energy.", "Our list of phases has no other structure of this formula, so none was compared.", "The moments on neptunium are the spins alone, without the orbital moment, which opposes the spin and is usually as large or larger. The real moments on neptunium, and their order, may be quite different, or they may vanish.", "Neptunium has no stable isotope, so this crystal is radioactive.", "Its gap is called direct or indirect in the zone of the magnetic cell, which is twice as large as the crystal's primitive cell and folds its bands.", "The formation energy isn't corrected for spin–orbit coupling.", "In our tests on NpO₂ and PuO₂, the gap in r²SCAN+U was 0.9 to 1.4 eV too narrow (against the measured gaps in McCleskey et al., J. Appl. Phys. 113, 013515, 2013).", "With spin–orbit coupling a gap in r²SCAN+U is usually too narrow, so it needn't be nearer the real one than the gap without.", "r²SCAN+U can choose the wrong magnetic order, or give one to a crystal that really has none."], "caution": "Some of these results are doubtful; see the notes after them.", "structure": {"cell": {"a": 10.405, "b": 6.033, "c": 7.409, "beta": 90.03}, "sites": [["Ba", "2a", 0, 0, 0], ["Ba", "4c", 0.1677, 0.5037, 0.3467], ["Mg", "2b", 0, 0.0034, 0.5], ["Np", "4c", 0.1664, 0.5008, 0.8225], ["O", "2a", 0, 0.4774, 0], ["O", "4c", 0.0827, 0.7662, 0.6728], ["O", "4c", 0.085, 0.2655, 0.6591], ["O", "4c", 0.167, 0.0138, 0.3335], ["O", "4c", 0.2486, 0.7263, 0.0113]], "relaxed_in": "r²SCAN+U (U = 1 eV on Np)", "before_relaxation": {"source": "a calculated one from the Alexandria database", "space_group": "P-3m1", "cell": {"a": 6.051, "c": 7.473}, "sites": [["Ba", "1a", 0, 0, 0], ["Ba", "2d", "1/3", "2/3", 0.3477], ["Mg", "1b", 0, 0, 0.5], ["Np", "2d", "1/3", "2/3", 0.8244], ["O", "3e", 0.5, 0, 0], ["O", "6i", 0.1678, 0.8322, 0.6668]]}}, "values": {"formation_energy_eV_per_atom": -3.256, "energy_above_hull_meV_per_atom": 37, "band_gap_eV": 1.64, "gap_is_direct": true, "least_direct_gap_eV": 1.64, "density_g_per_cm3": 7.53, "volume_Å3_per_atom": 15.5, "magnetic_order": "antiferromagnetic", "kind_of_order_is_decided_in_this_method": true, "net_moment_μB_per_formula_unit": 0.0, "band_gap_with_spin_orbit_eV": 1.42, "dimensions_of_bonding": 3, "is_polar": true, "nearest_neighbours_Å": {"Np–O": 2.05, "Mg–O": 2.1, "Ba–O": 2.86}, "neighbours": {"Ba1 and Ba2": "12 O at 2.86 to 3.26 Å [BaO₁₂ cuboctahedron]", "Mg": "6 O (2 at 2.10, 2 at 2.13 and 2 at 2.16 Å) [MgO₆ octahedron, angles 86 to 94°]", "Np": "6 O at 2.05 to 2.25 Å [NpO₆ octahedron, angles 86 to 93°]", "O1 and O5": "2 Np at 2.13 to 2.25 Å (172 to 173° apart) and 4 Ba at 2.88 to 3.26 Å", "O2, O3 and O4": "1 Mg at 2.10 to 2.16 Å, 1 Np at 2.05 to 2.13 Å and 4 Ba at 2.86 to 3.12 Å"}, "shortest_distances_of_other_pairs_Å": {"Ba–Np": 3.52, "Ba–Mg": 3.64}, "lowest_mixture_of_other_formulas": [{"formula": "Ba2MgNpO6", "space_group": "Fm-3m", "share_of_atoms": 0.667, "formation_energy_eV_per_atom": -3.217, "structure_is_by_analogy": true}, {"formula": "BaNpO3", "space_group": "Pnma", "share_of_atoms": 0.333, "formation_energy_eV_per_atom": -3.444, "structure_is_by_analogy": true}], "energy_above_that_mixture_meV_per_atom": 37}, "notes_on_the_results": {"notes": ["The crystal's relaxation began in space group P-3m1 with 15 atoms in the primitive cell, and didn't keep that symmetry.", "Through its 12 O, Ba1 shares faces with 6 Ba, 2 Mg and 6 Np, and corners with 12 Ba. Through its 12 O, Ba2 shares faces with 6 Ba, 3 Mg and 5 Np, and corners with 12 Ba. Through its 6 O, Mg shares faces with 8 Ba, and corners with 6 Np. Through its 6 O, Np shares faces with 8 Ba, and corners with 3 Mg and 3 Np (Np–O–Np 172 to 173°).", "Occupations of the f shells' natural orbitals, out of 1 for each spin, with U = 1 eV on Np: Np, majority 0.99 × 2, 0.32, 0.27, 0.18, 0.11, 0.10 and minority 0.20, 0.18, 0.17, 0.09 × 2, 0.06, 0.00. These 5f orbitals are found without spin–orbit coupling, which would mix them, so the real states are combinations of them.", "The electrons with a U may settle in several states, and this is the lowest that a search found in this cell. The orbitals with a U have less symmetry than the starting structure, and the atoms were free to follow. An order of f orbitals can distort a crystal far more here than it really does."]}, "run_times": {"relaxation_and_ground_state": ["The learned potential PET-OMat, first guess at the structure, which DFT may not use (15 atoms): 10 s on 4 vCPUs (AMD EPYC).", "r²SCAN+U single point, 17 runs: from 11 s (15 atoms, 36 k-points, light settings) to 2.9 min (30 atoms, 12 k-points, spin-polarised, light settings) on 4 vCPUs, summing to 17 min.", "r²SCAN+U single point, 6 runs (spin-polarised): from 33 s (15 atoms, 36 k-points) to 3.9 min (30 atoms, 72 k-points) on 16 vCPUs (Intel Xeon), summing to 10 min.", "r²SCAN+U search for the lowest filling of the orbitals, 3 runs (spin-polarised, light settings): from 70 s (15 atoms, 16 k-points) to 2.2 min (30 atoms, 8 k-points) on 4 vCPUs, summing to 5.4 min.", "r²SCAN+U relaxation (15 atoms, 36 k-points, spin-polarised, 26 steps): 10 min on 4 vCPUs (AMD EPYC).", "r²SCAN+U relaxation (15 atoms, 36 k-points, spin-polarised, 7 steps): 1.9 min on 16 vCPUs (Intel Xeon).", "r²SCAN+U single point with band energies, 3 runs (30 atoms, spin-polarised): from 78 s (18 k-points, bands at 13 k-points) to 6.1 min (72 k-points, bands at 73 k-points) on 16 vCPUs (Intel Xeon), summing to 11 min.", "r²SCAN+U+SOC single point with band energies, 2 runs (30 atoms, 18 k-points): 6.3 min (bands at 13 k-points) and 66 min (with a search for the band edges over many further k-points) on 16 vCPUs.", "Together these used 28 vCPU-hours."]}}